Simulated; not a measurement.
{"formula": "CoZrSbO6", "space_group": "P4_2nm", "property": "electronic permittivity and Born charges", "method": {"name": "HSE06 perturbation theory, with the ions held, on the structure from r²SCAN+U (U = 2.3 eV on Co), in its magnetic order and averaged over that order's domains", "program": "dft", "known_error": "In our tests of HSE06 on 15 magnetic insulators, beside four in which it gave no value or didn't finish, the electronic permittivity was typically 6% from the measured one, and no crystal's mean error was much over 10%, except in two compounds of Eu, whose values were 20 and 51% too high."}, "notes": ["The indices and the reflectance, at normal incidence, hold well below the gap and above the vibrations, and the polarisability is by Clausius and Mossotti's relation. A single permittivity is a mean over directions, and the single index and the reflectance follow from the mean electronic permittivity. The principal indices are listed lowest first, and the birefringence is their spread.", "Tensors have x along a and y in the plane of a and b, and a Born tensor is that of the atom at its site's listed position, with a row for each direction of the field. An element's sites are numbered in the structure's order.", "The structure's stability wasn't tested in HSE06.", "The values leave out spin–orbit coupling.", "The remaining notes are on the crystal's structure and ground state.", "In our tests on oxides, the gap in r²SCAN with a U missed measured ones by 0.5 eV on average, and was about as often too wide as too narrow.", "r²SCAN+U can choose the wrong magnetic order, or give one to a crystal that really has none."], "caution": "Some of these results are doubtful; see the notes after them.", "values": {"electronic_permittivity": 4.92, "refractive_index": 2.22, "principal_refractive_indices": [2.198, 2.198, 2.258], "birefringence": 0.06, "reflectance_below_the_gap": 0.143, "electronic_polarisability_Å3_per_formula_unit": 14.1, "electronic_permittivity_tensor": [[4.83, 0, 0], [0, 4.83, 0], [0, 0, 5.1]], "born_charges_e": [{"site": "Co", "mean": 4.04, "tensor": [[4.01, -1.06, 0], [-1.06, 4.01, 0], [0, 0, 4.1]]}, {"site": "Zr", "mean": 5.79, "tensor": [[5.62, -0.49, 0], [-0.49, 5.62, 0], [0, 0, 6.13]]}, {"site": "Sb", "mean": 5.43, "tensor": [[5.38, -0.44, 0], [-0.44, 5.38, 0], [0, 0, 5.52]]}, {"site": "O1", "mean": -2.5, "tensor": [[-2.51, -1.08, 0.11], [-1.08, -2.51, 0.11], [0.16, 0.16, -2.47]]}, {"site": "O2", "mean": -2.64, "tensor": [[-2.63, -1.34, -0.06], [-1.34, -2.63, -0.06], [-0.11, -0.11, -2.67]]}, {"site": "O3", "mean": -2.49, "tensor": [[-2.37, -0.99, 0.21], [-0.99, -2.37, 0.21], [0.17, 0.17, -2.74]]}]}, "structure": {"cell": {"a": 4.704, "c": 9.405}, "sites": [["Co", "2a", 0, 0, 0], ["Zr", "2a", 0, 0, 0.3307], ["Sb", "2a", 0, 0, 0.6681], ["O", "4c", 0.1878, 0.1878, 0.832], ["O", "4c", 0.2008, 0.2008, 0.5089], ["O", "4c", 0.2029, 0.2029, 0.1654]], "relaxed_in": "r²SCAN+U (U = 2.3 eV on Co)", "starting_structure": "a calculated one from the Alexandria database"}, "ground_state": {"method": "r²SCAN+U", "program": "dft", "energy_above_hull_meV_per_atom": 79, "magnetic_order": "antiferromagnetic", "kind_of_order_is_decided_in_this_method": false}, "notes_on_the_results": {"notes": ["Where the gap without exact exchange is narrow or closed, as it is here, HSE06's electronic permittivity can be far off."]}, "run_times": {"this_property": ["HSE06 single point (36 atoms, 12 k-points, spin-polarised): 13 min on 16 vCPUs (Intel Xeon).", "HSE06 DFPT permittivity and Born charges with their ground state (36 atoms, 12 k-points, further k-points of its own for the field's response, spin-polarised): 18 min on 32 vCPUs (Intel Xeon).", "Together these used 13 vCPU-hours."]}}